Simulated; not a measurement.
{"formula": "Ba2TiS4", "space_group": "P2_1/m", "property": "point defect", "of": {"defect": "P on S's site", "site": ["S", "2e", 0.63, 0.25, 0.9462]}, "method": {"name": "r²SCAN+rVV10 supercell at one k-point, searched from several starting structures in PBEsol, corrected for its size, and set against HSE06's band edges", "program": "VASP 6.6.1, with our DFT code for the band edges and the permittivity, and pydefect 0.10.1 for the correction", "known_error": "Twenty-four acceptors' levels were 0.26 eV from measured ones on average, and mostly too deep; formation energies were 0.5 eV off for Schottky and Frenkel pairs, nearly all in halides, and a like calculation of neutral oxygen vacancies was 0.8 eV off."}, "notes": ["Charges from +3 to −1 were calculated, in a supercell of 56 atoms whose images lie 11.5 Å apart. There, at one mean-value k-point, away from Γ, VASP relaxed 18 defect structures with PBEsol, and then, with r²SCAN+rVV10, the best at each charge that the defect held. A relaxation stops, often at its first step in the second functional, once it is predicted to gain under 4 meV more in the first or 8 meV in the second, and that gain is counted. One that runs out of steps may have up to 50 meV left. The size correction (after Kumagai and Oba) uses a static permittivity of 9.8 to 15.8 by axis. Of three sites it is on the one that is lowest at a charge of −1, by 0.07 and 0.13 eV in PBEsol. Its other charges were started only there, and on another site its levels may differ.", "The remaining notes are on the crystal's structure and ground state.", "The gap in r²SCAN+rVV10 is typically 20 to 30% too narrow, by our tests."], "caution": "Some of these results are doubtful; see the notes after them.", "structure": {"cell": {"a": 6.809, "b": 6.763, "c": 8.972, "beta": 109.54}, "sites": [["Ba", "2e", 0.2054, 0.25, 0.0388], ["Ba", "2e", 0.299, 0.25, 0.5794], ["Ti", "2e", 0.791, 0.25, 0.2116], ["S", "2e", 0.5777, 0.25, 0.3582], ["S", "2e", 0.63, 0.25, 0.9462], ["S", "4f", -0.0097, 0.0059, 0.7241]], "relaxed_in": "r²SCAN+rVV10", "starting_structure": "a calculated one from the Alexandria database"}, "values": {"host_band_gap_eV": 3.3, "stable_charges": [3, 1, -1], "transition_levels": [{"charges": "+3/+1", "above_valence_band_eV": 0.65, "below_conduction_band_eV": 2.66}, {"charges": "+1/-1", "above_valence_band_eV": 1.52, "below_conduction_band_eV": 1.78}], "formation_energy_with_fermi_level_at_valence_band_top_eV": {"+3": -0.86, "+2": 0.0, "+1": 0.43, "0": 2.05, "-1": 3.47}, "formation_energy_with_fermi_level_in_mid_gap_eV": 1.82, "growth_for_these_energies": {"favours_the_defect": "most", "chemical_potentials_from_elements_at_0_K_eV": {"P": 0.0, "S": -1.07}, "in_equilibrium_with": ["solid Ba₃TiS₅ from the Materials Project", "solid TiP₂ from the Materials Project"]}, "capture_of_a_carrier": {"charge_before": 0, "captures": "electron", "zero_phonon_line_eV": 1.88, "relaxation_energy_eV": 0.62, "mean_phonon_energy_meV": 28, "huang_rhys_factor": 22.1, "classical_barrier_to_nonradiative_capture_eV": 0.64, "emission_peak_if_radiative_eV": 1.26, "emission_width_at_300_K_eV": 0.44}}, "ground_state": {"method": "r²SCAN+rVV10", "program": "our DFT code", "energy_above_hull_meV_per_atom": 0, "magnetic_order": "none"}, "notes_on_the_results": {"notes": ["Aligned by the mean electrostatic potential, HSE06's valence-band top lies 0.35 eV below r²SCAN+rVV10's, and its conduction-band bottom 0.33 eV above r²SCAN+rVV10's, whose gap is 2.62 eV with the supercell's settings. Unless it is said below, a deep level stays put while those edges move, so its depth changes by that edge's shift.", "The level (+3/+1) takes more than one electron at once (negative U), and there the charge +2 lies 0.22 eV higher. The level (+1/−1) takes more than one electron at once (negative U), and there the charge 0 lies 0.10 eV higher.", "At a charge of −1, it has 1 Ti at 2.28 Å and 1 Ba at 3.24 Å, where S had 1 Ti at 2.26 Å and 1 Ba at 3.26 Å. At a charge of +1, it has 1 S at 2.21 Å and 1 Ti at 2.42 Å, where S had 1 Ti at 2.26 Å, and lies 1.0 Å off the site, and one S atom has moved 1.0 Å towards the defect's site. At a charge of +3, it has 2 S at 2.11 to 2.19 Å, where S had 1 Ti at 2.26 Å (of which 1 Ti is now 2.61 Å away), and lies 1.5 Å off the site, and 2 S atoms have moved 1.1 to 1.3 Å towards the defect's site.", "At a charge of 0 the defect can capture an electron from the conduction-band bottom, which frees 1.88 eV. The atoms then move, by 4.4 amu^½ Å in mass-weighted distance, and give 0.62 eV to phonons, so the emission peaks at 1.26 eV. Of that relaxation, 0.20 eV is the correction for the cell's size, mostly for the ions' polarisation beyond it. The motion and its forces are only those within the cell. By the forces that set off that motion, the phonons' mean energy is 28 meV, and so the Huang–Rhys factor is 22. That makes the band 0.31 eV wide at half its height in the cold, and 0.44 eV at 300 K. The two states' parabolas cross 0.64 eV up, which is the classical barrier to capture without light. Any error in HSE06's gap passes into these energies. This capture is at the level (0/−1), 1.42 eV above the valence-band top and 1.88 eV below the conduction-band bottom. That isn't among the levels above, since the state at a charge of 0 misses being stable by 0.10 eV where it comes nearest. In that state, with one unpaired electron and 63% of the atoms' spin on one P, it has 1 Ti at 2.36 Å and 2 Ba at 3.28 to 3.31 Å, where S had 1 Ti at 2.26 Å and 2 Ba at 3.26 to 3.31 Å. Stiff modes rule the phonons' mean energy, so the Huang–Rhys factor is a lower bound. The electron is taken from its band's edge, though by this method it first traps itself in this crystal, by 0.19 eV, which would lower the zero-phonon line by as much. In our tests in GaN, this method's emission peaks were 0.15 to 0.9 eV too low.", "With the Fermi level less than 0.29 eV above the valence-band top its energy is below zero, so it would form until it had pushed the Fermi level back.", "Only the nearest neighbours are listed, so longer bonds may be left out. HSE06 often makes so wide a gap too narrow, by a few tenths of an eV or, in the widest, by over 2 eV, so levels may lie further from one edge or both than is given, and one just inside the true gap may be missed. The edges' error also passes into the formation energies of charged states, and of those with a shallow or localised carrier.", "Another form of this crystal is 3 meV per atom lower, so this one may be unstable to a distortion that this supercell can't hold."]}, "run_times": {"this_property": ["Our DFT code, r²SCAN single point, 2 runs (14 atoms): 12 s (24 k-points) and 25 s (96 k-points) on 4 vCPUs (AMD EPYC).", "Our DFT code, r²SCAN single point with band energies, 3 runs (14 atoms, 24 k-points): from 9 s (bands at 50 k-points) to 17 s (bands at 86 k-points) on 16 vCPUs (AMD EPYC), summing to 36 s.", "Our DFT code, r²SCAN single point with band energies (14 atoms, 24 k-points, bands at 10 k-points): 15 s on 4 vCPUs (AMD EPYC).", "Our DFT code, HSE06 single point with band energies (14 atoms, 24 k-points, bands at 3 k-points): 2.7 min on 16 vCPUs (AMD EPYC).", "Our DFT code, r²SCAN single point with band energies (14 atoms, 72 k-points, bands at 4 k-points): 21 s on 4 vCPUs (Intel Xeon).", "Our DFT code, r²SCAN DFPT Γ-point phonons, permittivity and Born charges with their ground state (14 atoms, 40 k-points, further k-points of its own for the field's response): 42 s on 16 vCPUs (AMD EPYC).", "pydefect, finite-size charge corrections, 21 runs: 2 to 4 s each on 4 vCPUs (Intel Xeon), summing to 56 s.", "Its runs, timed or not, include those on the perfect crystal, and any on an element, but not those behind its hull of competing phases."]}}